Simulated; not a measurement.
{"formula": "YMg6Zn2", "space_group": "P4/mmm", "property": "Bader charges", "method": {"name": "r²SCAN, with Bader's analysis of the density", "program": "our DFT code", "known_error": "In our tests on over 100 crystals, our DFT code's and VASP's mean charges of an element differed by 0.01 e in the median, and by about 0.3 e at most, in perchlorates, where our DFT code's match a calculation with all the electrons."}, "notes": ["Sites are numbered by element in the order of the structure's list, and are given only where an element's atoms differ by 0.05 e or more.", "A Bader charge is not an oxidation state: in a salt it's usually smaller, and in an alloy it also counts how the atoms share the space.", "Our own script averages the atoms' charges, and gives any maximum of the density on a bond between two like atoms of a non-metal or metalloid to those atoms.", "Electrons between the atoms, as in an electride, count as an atom's unless the density has a maximum there."], "structure": {"cell": {"a": 4.332, "c": 10.362}, "sites": [["Y", "1a", 0, 0, 0], ["Mg", "1b", 0, 0, 0.5], ["Mg", "1d", 0.5, 0.5, 0.5], ["Mg", "4i", 0, 0.5, 0.274], ["Zn", "2h", 0.5, 0.5, 0.1141]], "relaxed_in": "r²SCAN", "starting_structure": "a calculated one from the Alexandria database"}, "values": {"mean_charges_e": {"Y": 1.6, "Mg": 0.56, "Zn": -2.49}, "charges_of_unlike_sites_e": {"Mg1": -0.75, "Mg2": -0.25, "Mg3": 1.09}, "mean_basin_volumes_Å3": {"Y": 19.3, "Mg": 16.3, "Zn": 38.6}}, "ground_state": {"method": "r²SCAN", "program": "our DFT code", "energy_above_hull_meV_per_atom": 36, "magnetic_order": "none"}, "run_times": {"this_property": ["Our DFT code, r²SCAN single point with Bader charges (9 atoms, 432 k-points): 23 s on 4 vCPUs (AMD EPYC)."]}}